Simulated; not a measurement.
{"formula": "Rb8Br4Cl3", "space_group": "C2/m", "property": "magnetic ground state among collinear orders", "method": {"name": "r²SCAN+rVV10", "program": "dft", "known_error": "On insulators without a U in our tests, it told rightly whether a magnet has a net moment or is an antiferromagnet in 124 of 135, missed measured ordered moments by 0.4 μB on average, and gave an order to 9 of 22 that really have none. Its competing phases and elements may have used any of our builds. Put on one zero, their energies agreed within 0.13 meV per atom in nine of ten, but about one magnetic run in fifty ended in another state."}, "notes": ["The moments are spins alone, and a site's is that within a sphere whose radius is about 0.4 of its atom's shortest bond.", "A label such as Rb2 counts that element's sites, in the structure's order."], "caution": "Some of these results are doubtful; see the notes after them.", "structure": {"cell": {"a": 13.466, "b": 13.468, "c": 9.526, "beta": 135}, "sites": [["Rb", "4g", 0, 0.2541, 0], ["Rb", "4h", 0, 0.2478, 0.5], ["Rb", "4i", 0.2518, 0, 0.508], ["Rb", "4i", 0.2522, 0, 0.9958], ["Br", "2a", 0, 0, 0], ["Br", "2d", 0, 0.5, 0.5], ["Br", "4e", 0.25, 0.25, 0], ["Cl", "2b", 0, 0.5, 0], ["Cl", "4f", 0.25, 0.25, 0.5]], "relaxed_in": "r²SCAN+rVV10", "starting_structure": "a calculated one from the Alexandria database"}, "values": {"magnetic_order": "antiferromagnetic", "kind_of_order_is_decided_in_this_method": true, "net_moment_μB_per_formula_unit": 0.0, "site_moments_μB": {"Rb2": [0.02, -0.02], "Rb3": [0.02, -0.02], "Rb4": [0.02, -0.02], "Cl2": [0.01, -0.01]}, "list_of_orders": [{"order": "spins opposed in none of the Rb3–Rb4 pairs at 4.72 Å, half of the Rb2–Rb3 pairs at 4.80 Å, none of the Rb4–Rb4 pairs at 6.62 Å, none of the Rb3–Rb3 pairs at 6.63 Å, none at 6.68 Å and half of the Rb2–Rb2 pairs at 6.73 Å", "energy_meV_per_magnetic_atom": -3.1}, {"order": "the ground state's order (spins opposed in all of the Rb3–Rb4 pairs at 4.72 Å, none of the Rb2–Rb3 pairs at 4.80 Å, all of the Rb4–Rb4 pairs at 6.62 Å, all of the Rb3–Rb3 pairs at 6.63 Å, none at 6.68 Å and half of the Rb2–Rb2 pairs at 6.73 Å)", "energy_meV_per_magnetic_atom": -3.1}, {"order": "spins opposed in none of the Rb3–Rb4 pairs at 4.72 Å, all of the Rb2–Rb3 pairs at 4.80 Å, none of the Rb4–Rb4 pairs at 6.62 Å, none of the Rb3–Rb3 pairs at 6.63 Å, none at 6.68 Å and all of the Rb2–Rb2 pairs at 6.73 Å", "energy_meV_per_magnetic_atom": -2.9}, {"order": "parallel spins", "energy_meV_per_magnetic_atom": 0}]}, "ground_state": {"method": "r²SCAN+rVV10", "program": "dft", "energy_above_hull_meV_per_atom": 31}, "notes_on_the_results": {"notes": ["By their coarse meshes of k-points, the list's energies can be several meV off.", "Spins are parallel out to 4.64 Å, and opposed in all of the Rb3–Rb4 pairs at 4.72 Å and in none at 4.80 Å. Each spin is spread over several atoms or lies between them. The spin density's absolute value adds up to 0.95 μB per formula unit, and the moments within atomic spheres, without their signs, to 0.11. The state that counts as parallel spins has a net moment of 1.00 μB per formula unit.", "This is the lowest state found from 20 collinear starts. The list's distances and energies, per magnetic atom, are from rougher runs with fewer k-points, on the structure relaxed from parallel spins. With the full k-points, and relaxed only where that promised a gain, this state lies 1.6 meV per magnetic atom below parallel spins. Relaxing this order promised next to no gain, so its structure is the one to which the parallel start relaxed. Most of the moment lies outside the spheres of the atoms that count as magnetic, so these energies aren't couplings between those atoms' spins. The list leaves out the starts that lost their opposed spins, or that were compared only on other k-points, and some higher states. On the structure relaxed from parallel spins, this order lies 1.6 meV per magnetic atom below them with the full k-points, and 1.6 below them with a finer mesh. The atoms that count as magnetic here are 3/4 of the Rb."]}}